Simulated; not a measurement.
{"step": "Rh(C2H4)2(Cp)* + O* → Rh(C2H4)2* + cyclo[CH(O)CHCHCHCH]*", "abbreviations": {"Cp": "cyclopentadienyl, C5H5"}, "face": "Rh(111)", "about": "Part of a network of reactions for the thermal atomic layer deposition of Rh on itself. The slab was cut from the crystal at rev-vdW-DF2's lattice (a = 3.811 Å), and is 6.6 Å thick, with its lowest 50% of atoms held. In rev-vdW-DF2's tests of this slab with Cl, CO and an adatom, a finer k-mesh than the energies' moved an energy of adsorption by up to 0.01 eV (0.6%), a wider cell (where the site was the same) by 0.04 eV (2.1%), and more held layers by 0.06 eV (3.0%), where the percentages are of those energies' mean size. The clean slab has no moment in rev-vdW-DF2, but r²SCAN+rVV10 has a magnetic state that is 3 meV an atom lower, which isn't used.", "method": "Plane-wave PAW DFT in our DFT code. rev-vdW-DF2 made the structures and vibrations, from starts that learned potentials proposed, and r²SCAN+rVV10, optB88-vdW and RPBE are single points on those structures. optB88-vdW is close kin to rev-vdW-DF2, so their agreement shows little, and RPBE has no dispersion, so it binds large fragments too weakly. A star marks what is adsorbed. Each fragment is alone in its cell on a clean face, where a film that grows is crowded and rough. Energies are electronic, with no zero-point energy unless they say so. The slab is Rh100, with its lowest 50 atoms held, in a cell of 1.57 nm² by 27.5 Å, with a dipole correction. Its k-mesh is 2×2 shifted for structures and 3×3 for energies, which are extrapolated from a Gaussian smearing of 0.2 eV. Each energy had a search for lower electronic states. rev-vdW-DF2's also tested for a magnet, and the other methods have spin only where it found one. Wavenumbers are with the slab held still, so by the reduced mass the stretch of a bond to one of its atoms is too low, by up to about half where that atom is much the lighter. Reactants and products are each at their lowest found, and apart, from runs that aren't among those timed here. For a metal complex that any cycle doses, a whole silane, H2, O2, O3 and N2O, that is only among the forms in which it lands from the gas. Atoms count as bonded within 1.22 times the sum of their covalent radii plus 0.1 Å, and hollows of different stacking aren't told apart.", "search": "The learned potential PET-MAD began 64 scans, and refined the lowest. Another learned potential climbed from 32 copies of the lowest tops. DFT tried 4 of the lowest paths, and a lower one may exist. Moves between sites and conformers are taken to be faster than the step. One calculator jumped between all these structures, which is the likely cause of any warning on its trajectory's energy.", "known_errors": ["Against 15 barriers of small molecules on Ru, Rh, Ir and NiAl, derived from measurements (three are those of functionals that match molecular beams, one of them RPBE), the mean absolute error was 0.41 eV (46% of the mean size) in rev-vdW-DF2, 0.50 (55%) in r²SCAN+rVV10, 0.35 (39%) in optB88-vdW and 0.16 (18%) in RPBE. On average rev-vdW-DF2 put the 7 from the gas 0.56 eV (77%) too low, the 5 splittings on the surface 0.29 eV (31%) too low and the 3 recombinations 0.28 eV (22%) too high. In rev-vdW-DF2, 29 differences between them of over 0.2 eV (0.87 on average) were 58% off, and 86% had the right sign. So rev-vdW-DF2 missed our pass mark (0.2 eV and 25%, with differences under 50% off and 85% right in sign). RPBE met it. Trends between faces are barely tested. No measured case had a halogen, a precursor or a large ligand, or was on Mo or a silicide.", "In all 26 whole reactions that were checked against tabulated enthalpies (of metal halides, carbonyls and RuO₄), all four methods put the way from the gaseous precursor to the film too far uphill, by a mean 1.6 to 1.9 eV a molecule (47% to 57% of the mean size). Their spread doesn't show this error, and how it's shared among the steps is unknown.", "A random 162 steps were searched again on PET-MAD alone, about three times as hard and from another seed. In rev-vdW-DF2 its top was over 0.1 eV lower (about 14% of a typical barrier) in 24, and that much higher in 11. Only 10 of the lower ones were converged saddles that lead to the products, and those were at most 0.5 eV lower.", "As a test of the program alone, VASP made r²SCAN+rVV10 single points on the same structures for 1099 steps of smaller fragments without spin. Its barriers differed from our DFT code's by a mean 0.004 eV (0.6% of their mean size), and by at most 0.03."], "outcome": "On the lowest proposed path DFT couldn't converge this step's saddle, so the barrier is only an estimate, which may be too high or too low. The top is no stationary point: DFT relaxed it with its reacting coordinates held where PET-MAD's path was highest, and with springs on any other bond within the adsorbate that was about to part. Its distances from the slab were held too, as a first relaxation slid away from that point or was otherwise unsound. ", "reaction_energy_eV": {"rev-vdW-DF2": -0.9, "r²SCAN+rVV10": -1.0, "optB88-vdW": -0.9, "RPBE": -0.31, "range": "0.69 eV, 89% of their mean size (0.10 eV without RPBE)", "signs": "agree"}, "in_rev-vdW-DF2": {"apart": {"Rh(C2H4)2(Cp)*": "C to 1 Rh (×5)", "O*": "O to 3 Rh", "Rh(C2H4)2*": "Rh to 3 Rh; C to 1 Rh", "cyclo[CH(O)CHCHCHCH]*": "O to 1 Rh; C to 1 Rh (×4)"}, "at_the_top": {"bonds_to_the_slab_Å": {"Rh1–Rh(s)": [2.59, 3.06], "C2–Rh(s)": [2.24], "H4–Rh(s)": [1.81], "C5–Rh(s)": [2.11], "H6–Rh(s)": [1.8], "C14–Rh(s)": [2.24], "C16–Rh(s)": [2.15], "C18–Rh(s)": [2.11], "C20–Rh(s)": [2.21], "C22–Rh(s)": [2.08], "O24–Rh(s)": [2.02, 2.05]}, "own_bonds_Å": {"Rh1–C2": 2.15, "C2–H4": 1.19, "Rh1–C5": 2.21, "C2–C5": 1.43, "Rh1–H6": 1.89, "C5–H6": 1.27, "Rh1–C8": 2.1, "Rh1–C11": 2.17, "C8–C11": 1.41, "C14–C16": 1.45, "C16–C18": 1.48, "C18–C20": 1.45, "C14–C22": 1.47, "C20–C22": 1.47, "Rh1–O24": 2.16}, "bader_charge_e": -0.68, "bader_charges_e": {"Rh1": 0.47, "C2": -0.21, "C5": -0.19, "C8": -0.09, "C11": -0.1, "C14": -0.1, "C16": -0.07, "C18": -0.09, "C20": -0.12, "C22": -0.08, "O24": -0.83}, "work_function_eV": {"clean": 5.42, "with_it": 4.4}, "d_band_centre_of_the_bonded_atoms_when_clean_eV": -1.77, "largest_move_of_a_slab_atom_Å": 0.23, "wavenumbers_cm-1": "121i 22i 45 56 71 82 98 113 127 140 158 235 263 285 335 357 359 373 392 405 422 481 588 603 634 653 723 736 747 778 788 794 801 807 855 877 884 892 914 927 935 939 944 980 1009 1018 1087 1114 1180 1199 1202 1240 1262 1288 1303 1329 1364 1421 1487 1518 1960 3010 3018 3019 3025 3033 3043 3073 3074 3080 3104 3112"}}, "notes": ["Rh(C2H4)2(Cp)* is taken as it lands from the gas, with no full bond from its Rh to the slab. A form with one may be much lower, and may be the one in which it lands on another face.", "Whatever has over nine atoms other than H is in a wider cell than the rest. Each energy is taken against its own cell's clean slab."], "notes_on_the_results": {"doubts": ["The minimum just before the top, with the reactants side by side, lies 0.11 eV below them apart, so the barrier from there is that much higher."]}, "run_times": ["a search for a fragment's poses with the learned potential PET-MAD (123 atoms): 1,338 s on 16 vCPUs (AMD EPYC).", "a search for a step's saddles with the learned potential PET-MAD (124 atoms): 6,859 s on 16 vCPUs (AMD EPYC).", "rev-vdW-DF2 search for a saddle and its ends in our DFT code, with the learned potential PET-MAD choosing the steps (124 atoms): 13,466 s on 16 vCPUs (AMD EPYC).", "rev-vdW-DF2 relaxation of a slab in our DFT code (100 atoms): 59 s on 16 vCPUs (AMD EPYC).", "rev-vdW-DF2 single point on a slab in our DFT code, with a search for lower electronic states, 3 runs (100 to 124 atoms): 39 to 1,524 s each on 16 vCPUs (AMD EPYC).", "r²SCAN+rVV10 single point on a slab in our DFT code, with a search for lower electronic states, 2 runs (100 to 124 atoms): 298 to 653 s each on 16 vCPUs (AMD EPYC).", "optB88-vdW single point on a slab in our DFT code, with a search for lower electronic states, 2 runs (100 to 124 atoms): 86 to 201 s each on 16 vCPUs (AMD EPYC).", "RPBE single point on a slab in our DFT code, with a search for lower electronic states, 2 runs (100 to 124 atoms): 68 to 146 s each on 16 vCPUs (AMD EPYC).", "searches for saddles and their ends with a learned potential, and not DFT (124 atoms): 36 s on one shared H100.", "rev-vdW-DF2 relaxation of a held top in our DFT code, with the learned potential PET-MAD choosing the steps (124 atoms): 247 s on 16 vCPUs (AMD EPYC).", "rev-vdW-DF2 force constants of an adsorbate by finite differences in our DFT code, 4 runs (124 atoms): 1,803 to 2,436 s each on 16 vCPUs (AMD EPYC)."]}